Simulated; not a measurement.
{"formula": "HfV2Ni9", "space_group": "P4/mmm", "property": "magnetic ground state among collinear orders", "method": {"name": "r²SCAN", "program": "dft", "known_error": "On metals of V to Ni other than oxides and halides in our tests, it told rightly whether a magnet has a net moment or is an antiferromagnet in 82 of 96, made strong magnets' net moments 14% too large on average, and gave moments to 13 of 22 that have no magnetic order. Its competing phases and elements may have used any of our builds. Put on one zero, their energies agreed within 0.13 meV per atom in nine of ten, but about one magnetic run in fifty ended in another state."}, "notes": ["The moments are spins alone, and a site's is that within a sphere whose radius is about 0.4 of its atom's shortest bond.", "The values with spin–orbit coupling rest on a further run, with no atom moved and the spins started along c. All the others leave it out.", "Plain r²SCAN's moments in the antiferromagnetic metals that we tested were about right where the measured ones are large, but 1 to 2 μB too high where those are about 2 μB or less. Plain r²SCAN also gives moments, small or large, to many metals that have no magnetic order."], "caution": "Some of these results are doubtful; see the notes after them.", "structure": {"cell": {"a": 3.596, "c": 10.714}, "sites": [["Hf", "1a", 0, 0, 0], ["V", "2g", 0, 0, 0.3392], ["Ni", "1c", 0.5, 0.5, 0], ["Ni", "2e", 0, 0.5, 0.5], ["Ni", "2h", 0.5, 0.5, 0.3382], ["Ni", "4i", 0, 0.5, 0.1779]], "relaxed_in": "r²SCAN", "starting_structure": "a calculated one from the Alexandria database"}, "values": {"magnetic_order": "antiferromagnetic", "kind_of_order_is_decided_in_this_method": true, "net_moment_μB_per_formula_unit": 0.0, "site_moments_μB": {"V": [1.15, -1.15]}, "with_spin_orbit": {"sizes_of_spin_moments_μB": {"V": 1.15}}, "without_it_on_the_same_k_points": {"sizes_of_spin_moments_μB": {"V": 1.16}}, "list_of_orders": [{"order": "the ground state's order (spins opposed in all of the V–V pairs at 3.45 Å, all at 3.60 Å and all at 7.27 Å)", "energy_meV_per_magnetic_atom": -15.4}, {"order": "spins opposed in all of the V–V pairs at 3.45 Å, all at 3.60 Å and none at 7.27 Å", "energy_meV_per_magnetic_atom": -15.1}, {"order": "parallel spins", "energy_meV_per_magnetic_atom": 0}, {"order": "spins opposed in none of the V–V pairs at 3.45 Å, none at 3.60 Å and all at 7.27 Å", "energy_meV_per_magnetic_atom": 7.1}]}, "ground_state": {"method": "r²SCAN", "program": "dft", "energy_above_hull_meV_per_atom": 70}, "notes_on_the_results": {"notes": ["By their coarse meshes of k-points, the list's energies can be several meV off.", "Spins are opposed in all of the V–V pairs at 3.45 Å and in all at 3.60 Å.", "This is the lowest state found from 13 collinear starts. The list's distances and energies, per V, are from rougher runs with fewer k-points, on the structure relaxed from parallel spins. With the full k-points, and relaxed only where that promised a gain, this state lies 16.5 meV per V below parallel spins. Relaxing this order promised next to no gain, so its structure is the one to which the parallel start relaxed. The list leaves out further states, from +41 up."]}}